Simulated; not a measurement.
{"formula": "LaRh2Al2", "space_group": "P4/nmm", "property": "electric field gradients and quadrupole couplings", "method": {"name": "r²SCAN", "program": "dft", "known_error": "In our tests on 74 crystals, 83 quadrupole couplings of various elements lay typically 10% from the measured ones, and within 25% four times in five, though small ones can be far off."}, "notes": ["The gradients are for atoms at rest. Vzz is the tensor's principal value of largest size. A coupling is the size of eQVzz/h, for the isotope's tabulated quadrupole moment Q (Stone, IAEA, INDC(NDS)-0833, 2021). A site's number counts its element's sites in the structure's order."], "caution": "Some of these results are doubtful; see the notes after them.", "structure": {"origin_choice": 2, "cell": {"a": 4.317, "c": 10.123}, "sites": [["La", "2c", 0.25, 0.25, 0.24], ["Rh", "2a", 0.75, 0.25, 0], ["Rh", "2c", 0.25, 0.25, 0.63], ["Al", "2b", 0.75, 0.25, 0.5], ["Al", "2c", 0.25, 0.25, 0.883]], "relaxed_in": "r²SCAN", "starting_structure": "a calculated one from the Open Quantum Materials Database"}, "values": {"sites": {"La": {"Vzz_1e21_V_per_m2": -0.59, "asymmetry": 0.0, "isotope": "139La", "quadrupole_coupling_size_MHz": 2.92, "highest_NQR_line_MHz": 0.625}, "Rh1": {"Vzz_1e21_V_per_m2": 11.3, "asymmetry": 0.0}, "Rh2": {"Vzz_1e21_V_per_m2": -4.92, "asymmetry": 0.0}, "Al1": {"Vzz_1e21_V_per_m2": -0.12, "asymmetry": 0.0, "Vzz_axis": "along c", "isotope": "27Al", "quadrupole_coupling_size_MHz": 0.428, "highest_NQR_line_MHz": 0.128}, "Al2": {"Vzz_1e21_V_per_m2": -1.06, "asymmetry": 0.0, "Vzz_axis": "along c (towards a neighbouring Rh)", "isotope": "27Al", "quadrupole_coupling_size_MHz": 3.75, "highest_NQR_line_MHz": 1.13}}}, "ground_state": {"method": "r²SCAN", "program": "dft", "energy_above_hull_meV_per_atom": 43, "magnetic_order": "none"}, "notes_on_the_results": {"notes": ["At Al1, a coarser mesh of k-points changes the gradient by 9%.", "By Löwdin's projections, Al1's p orbital along the axis of Vzz holds 0.70 electrons, and the two across it 0.67 each on average; Al2's p orbital along the axis of Vzz holds 0.79 electrons, and the two across it 0.69 each on average. These counts move charge from anions to cations, so they compare only between sites with like neighbours, and to about 0.03 electron. In our tests an imbalance of under 0.2 electron followed the gradient poorly.", "At La, Rh1 and Rh2, a coarser mesh of k-points may change the gradient by up to a quarter, or by 0.04 × 10²¹ V/m² where it is small."]}, "run_times": {"this_property": ["r²SCAN single point with electric field gradients (10 atoms, 2,048 k-points): 15 s on 16 vCPUs (AMD EPYC).", "r²SCAN single point with electric field gradients (10 atoms, 968 k-points): 23 s on 4 vCPUs (AMD EPYC).", "r²SCAN single point (10 atoms, 486 k-points): 18 s on 4 vCPUs (AMD EPYC).", "Together these used 6.7 vCPU-minutes."]}}